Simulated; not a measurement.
{"formula": "InSeCl", "space_group": "P2_1/c", "property": "spin–orbit splittings at the band edges", "method": {"name": "r²SCAN with spin–orbit coupling", "program": "dft", "known_error": "In our tests on 11 semiconductors with no atom heavier than tellurium, r²SCAN's split-off energies were typically 5% under the measured ones (in Carrier and Wei, arXiv:cond-mat/0403409), while its gaps are usually too narrow, and its spin splittings have had only one test against measurement (Sakano et al., arXiv:1205.3005)."}, "notes": ["The bands, and so the gap, were made self-consistent with spin–orbit coupling, with no atom moved.", "The crystal has an inversion, which with time reversal keeps every level twofold, so no band's spins are split.", "Coordinates of k are in the reciprocal axes of the conventional cell.", "The remaining notes are on the crystal's structure and ground state.", "The gap in r²SCAN+rVV10 is typically 20 to 30% too narrow, by our tests."], "structure": {"cell": {"a": 6.665, "b": 7.504, "c": 6.892, "beta": 112.87}, "sites": [["In", "4e", 0.0278, 0.1257, 0.2342], ["Se", "4e", 0.2496, 0.1199, 0.9822], ["Cl", "4e", 0.2457, 0.6232, 1.0096]], "relaxed_in": "r²SCAN+rVV10", "starting_structure": "a guess, made by putting other elements into another crystal's structure, and relaxing or resizing it with learned potentials"}, "values": {"r²SCAN_gap_without_the_coupling_eV": 2.43, "r²SCAN_gap_with_the_coupling_eV": 2.38, "valence_top_at": "Γ", "conduction_bottom_at": "near k = (0.48, 0, −0.48)", "valence_spin_splitting_meV": 0, "valence_spin_splitting_coefficient_α_eV_Å": 0, "conduction_spin_splitting_meV": 0, "conduction_spin_splitting_coefficient_α_eV_Å": 0}, "ground_state": {"method": "r²SCAN+rVV10", "program": "dft", "energy_above_hull_meV_per_atom": 0, "magnetic_order": "none"}, "notes_on_the_results": {"notes": ["Without the coupling, neither edge is a threefold level that lies clear of the other bands, so no split-off energy is given."]}, "run_times": {"this_property": ["r²SCAN single point, 2 runs (12 atoms): 13 s (36 k-points) and 29 s (120 k-points) on 4 vCPUs (Intel Xeon).", "r²SCAN single point with band energies (12 atoms, 36 k-points, bands at 99 k-points): 15 s on 16 vCPUs (Intel Xeon).", "r²SCAN single point with band energies, 2 runs (12 atoms, 36 k-points): 18 s (bands at 11 k-points) and 27 s (bands at 46 k-points) on 4 vCPUs (Intel Xeon).", "r²SCAN+SOC single point with band energies (12 atoms, 36 k-points, with a search for the band edges over many further k-points): 16 s on 16 vCPUs (Intel Xeon).", "Together these used 14 vCPU-minutes."]}}